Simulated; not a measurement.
{"material": "amorphous Al₁O₀.₃₃N₀.₇₈ on monolayer MoS₂", "family": "amorphous insulators on monolayer channels", "design": {"channel": "MoS2", "host": "Al", "guest": null, "share": 0.3, "nitrogen": 0.7}, "what": "one periodic stack of partly crystallised Al₁O₀.₃₃N₀.₇₈ and monolayer MoS₂, with two interfaces", "formula": "Al72Mo12H8N58O25S24", "method": "A stack is periodic, with one perfect trigonal prismatic sheet of 12 formula units between the two faces of a film of the insulator. The film was melted and quenched alone by the learned potential PET-MAD, with every mass set to 25 u, and four hydrogens on each face, which extra anions balance (two H₂O in an oxide). Restraints kept it within 21 Å, the anions apart, and each hydrogen on an anion near its face. That potential, with D3's dispersion, laid the sheet on the film and set the stack's height. Then r²SCAN+rVV10 relaxed its atoms for up to about eight steps at Γ, and r²SCAN at one other k-point lined up the sheet and the film's middle by the potentials at their atoms. The insulator's edges are medians over 6 cells of the glass alone, which PET-MAD quenched and r²SCAN relaxed. They are from PBE0 with 1/ε∞ of exact exchange, in one snapshot of PET-MAD's zero-point and 300 K vibrations. The sheet is cut from the 2H crystal, as r²SCAN+rVV10 relaxes that. Its edges are the free sheet's in HSE06, each moved as spin–orbit coupling moves r²SCAN's. The code is our DFT code, but for the crystal, the spin–orbit shifts and the glass's ε∞, which are VASP's.", "check_against_measurements": {"summary": "This method failed its check, against 20 barriers for holes by photoemission on MoS₂ and WS₂ of one or more layers. A change of insulator was 1.31 eV off (root mean square), where 0.5 was allowed and predicting no change gives 1.28. The values were 1.0 eV off, and the worst, one each of TiO₂ and ZnO, 2.5 eV. Three changes of channel on silica were 0.95 eV off, against 0.57. Six conduction edges by internal photoemission were from 0.4 eV too low to 1.4 eV too high. These figures are from before hydrogen was tethered to the anions in the melt. The channel's gap, which the barrier for electrons subtracts, is unchecked, as are the density, the permittivity and the bonds.", "properties": {}}, "caveats": ["The barriers rest on the dipoles of the film's faces, which the potential and the assumed amount of hydrogen set, and the standard errors leave that out. The potential feels no long-range field, and nothing keeps a film unpolarised. So a stack's barriers are for the film's middle, between faces whose own can differ by 2 eV. An insulator that is grown on a sheet may meet it quite differently, and its screening of the sheet's gap isn't included.", "A stack has a gap if r²SCAN gives it over 0.3 eV at its one k-point. The others are averaged in, and the mean is unsound if they are the majority.", "By our own rule, a cell is partly crystallised if its cations' strongest Bragg peak is over half a perfect crystal's. Glassy ones have 0.15 to 0.4 of it, and some lie between.", "The hybrid's gaps of these glasses can miss those of real films by about 2 eV either way. Silica's is 9.9 eV against a measured 8.9 (Afanas'ev and Stesmans, 2000).", "The quick quench leaves defects in some films, such as molecules of water, or silicon with under four anions."], "this_stack": {"electron_barrier_ev": 1.016, "hole_barrier_ev": 1.261, "r2scan_gap_at_one_k_point_ev": 0.847}, "mean_of_all_stacks": {"electron_barrier_ev": 1.55, "hole_barrier_ev": 0.725, "percent_with_a_gap": 93.75}, "partly_crystallised": true, "strongest_bragg_peak_of_the_cations": 0.522, "closest_pair_across_without_hydrogen": {"atoms": "S–Al", "angstrom": 2.6}, "hydrogens_on_no_anion": 0, "oxygens_with_two_or_more_hydrogens": 0, "quench_ps": 14.1, "structure_from_learned_potential": {"lattice_angstrom": [[11.0, 0.0, 0.0], [-5.5, 9.526, 0.0], [0.0, 0.0, 25.446]], "sites_fractional": [["Mo", 0.1899, 0.6565, 0.0508], ["S", 0.8556, 0.3219, 0.9896], ["S", 0.8567, 0.3229, 0.1122], ["Mo", 0.3548, 0.9873, 0.0513], ["S", 0.0227, 0.6542, 0.9893], ["S", 0.0229, 0.6566, 0.1116], ["Mo", 0.1877, 0.1537, 0.0506], ["S", 0.8535, 0.8202, 0.9887], ["S", 0.8551, 0.8225, 0.1113], ["Mo", 0.3573, 0.4891, 0.0519], ["S", 0.0219, 0.1557, 0.9896], ["S", 0.0212, 0.1542, 0.1116], ["Mo", 0.522, 0.8222, 0.0508], ["S", 0.1902, 0.4894, 0.9907], ["S", 0.1892, 0.4893, 0.1123], ["Mo", 0.5257, 0.3229, 0.0527], ["S", 0.1885, 0.9875, 0.9894], ["S", 0.1842, 0.9868, 0.1107], ["Mo", 0.6894, 0.6549, 0.0508], ["S", 0.3608, 0.3216, 0.9922], ["S", 0.3553, 0.3204, 0.1128], ["Mo", 0.854, 0.9877, 0.0497], ["S", 0.5225, 0.6548, 0.9901], ["S", 0.524, 0.6567, 0.1123], ["Mo", 0.6908, 0.1552, 0.0512], ["S", 0.3556, 0.8224, 0.9895], ["S", 0.3552, 0.8214, 0.1122], ["Mo", 0.8559, 0.4886, 0.0509], ["S", 0.5232, 0.156, 0.9909], ["S", 0.5255, 0.1541, 0.1128], ["Mo", 0.0201, 0.8207, 0.0498], ["S", 0.6887, 0.4869, 0.9901], ["S", 0.6917, 0.4911, 0.1126], ["Mo", 0.0217, 0.3217, 0.051], ["S", 0.6857, 0.9893, 0.9901], ["S", 0.6912, 0.9886, 0.1112], ["O", 0.178, 0.6072, 0.668], ["N", 0.6222, 0.1796, 0.8569], ["Al", 0.4959, 0.08, 0.2118], ["N", 0.1713, 0.3556, 0.5293], ["N", 0.4971, 0.5222, 0.5201], ["N", 0.0129, 0.6355, 0.2752], ["Al", 0.7423, 0.1119, 0.8468], ["Al", 0.9954, 0.8505, 0.7142], ["N", 0.2561, 0.2455, 0.2578], ["N", 0.3144, 0.835, 0.8637], ["Al", 0.8338, 0.6918, 0.4129], ["Al", 0.4986, 0.0087, 0.6335], ["Al", 0.6547, 0.8255, 0.8398], ["N", 0.8217, 0.4941, 0.8333], ["N", 0.3256, 0.0048, 0.6144], ["Al", 0.829, 0.5177, 0.5153], ["Al", 0.1711, 0.3556, 0.4546], ["O", 0.1557, 0.6408, 0.4502], ["O", 0.3197, 0.0081, 0.199], ["N", 0.7029, 0.698, 0.8138], ["O", 0.001, 0.0126, 0.7338], ["Al", 0.4929, 0.8354, 0.5493], ["N", 0.9898, 0.4649, 0.3518], ["N", 0.8401, 0.1734, 0.7109], ["Al", 0.5195, 0.5451, 0.8073], ["Al", 0.3439, 0.1876, 0.6166], ["Al", 0.6687, 0.3472, 0.6183], ["N", 0.5227, 0.5273, 0.7276], ["O", 0.1439, 0.3193, 0.7101], ["Al", 0.5018, 0.8487, 0.3468], ["O", 0.1731, 0.2399, 0.8053], ["Al", 0.1589, 0.8507, 0.6368], ["N", 0.6694, 0.8623, 0.3222], ["Al", 0.9967, 0.5037, 0.4217], ["Al", 0.9905, 0.8524, 0.5126], ["Al", 0.8266, 0.0062, 0.5421], ["N", 0.5048, 0.3509, 0.443], ["Al", 0.7951, 0.0068, 0.74], ["N", 0.4598, 0.6577, 0.8457], ["N", 0.9899, 0.8542, 0.6383], ["O", 0.1118, 0.7009, 0.5954], ["Al", 0.1535, 0.862, 0.4351], ["O", 0.3427, 0.2384, 0.3532], ["Al", 0.6976, 0.6937, 0.7389], ["Al", 0.1718, 0.1436, 0.3181], ["Al", 0.5113, 0.5123, 0.6529], ["O", 0.5184, 0.0256, 0.3507], ["Al", 0.9915, 0.3378, 0.7188], ["N", 0.8179, 0.0212, 0.4263], ["N", 0.4972, 0.8348, 0.6234], ["Al", 0.6572, 0.6781, 0.3345], ["N", 0.8403, 0.5239, 0.441], ["O", 0.9857, 0.4991, 0.5334], ["N", 0.5034, 0.3373, 0.6451], ["Al", 0.0028, 0.3453, 0.5478], ["Al", 0.662, 0.6758, 0.5451], ["O", 0.9985, 0.3417, 0.444], ["Al", 0.3342, 0.676, 0.4526], ["Al", 0.1743, 0.349, 0.6408], ["Al", 0.8195, 0.1694, 0.6405], ["N", 0.6606, 0.8451, 0.5201], ["O", 0.8613, 0.974, 0.2353], ["N", 0.6761, 0.3602, 0.3448], ["N", 0.7975, 0.1618, 0.3067], ["Al", 0.6381, 0.1885, 0.3138], ["O", 0.172, 0.445, 0.2935], ["Al", 0.6537, 0.1823, 0.533], ["Al", 0.8268, 0.1832, 0.4505], ["Al", 0.5045, 0.3397, 0.3118], ["O", 0.4113, 0.0088, 0.7865], ["N", 0.8391, 0.5084, 0.6439], ["N", 0.342, 0.1883, 0.5401], ["Al", 0.1786, 0.8874, 0.8638], ["Al", 0.5001, 0.5203, 0.4443], ["Al", 0.9576, 0.4546, 0.8196], ["Al", 0.1549, 0.177, 0.7411], ["N", 0.0035, 0.0178, 0.5388], ["N", 0.323, 0.7695, 0.3144], ["N", 0.7018, 0.8412, 0.7082], ["Al", 0.0184, 0.531, 0.6275], ["N", 0.9811, 0.867, 0.4376], ["O", 0.4813, 0.0128, 0.7003], ["Al", 0.1657, 0.6788, 0.7298], ["N", 0.0187, 0.1393, 0.3504], ["Al", 0.8408, 0.6774, 0.6172], ["O", 0.9252, 0.2694, 0.8327], ["O", 0.2309, 0.3241, 0.8907], ["Al", 0.8543, 0.5166, 0.3247], ["Al", 0.724, 0.9907, 0.2597], ["O", 0.3161, 0.1718, 0.727], ["Al", 0.6696, 0.355, 0.4193], ["Al", 0.3002, 0.1068, 0.2472], ["N", 0.481, 0.3605, 0.8168], ["N", 0.5755, 0.9754, 0.2243], ["Al", 0.3105, 0.238, 0.8488], ["O", 0.6629, 0.3556, 0.7449], ["N", 0.0019, 0.3474, 0.6216], ["N", 0.9969, 0.4966, 0.7455], ["N", 0.7547, 0.9732, 0.8857], ["Al", 0.1432, 0.5953, 0.3097], ["N", 0.2895, 0.0756, 0.871], ["Al", 0.1728, 0.1796, 0.522], ["N", 0.8271, 0.014, 0.6141], ["N", 0.3513, 0.7298, 0.7482], ["Al", 0.3163, 0.6913, 0.8262], ["N", 0.329, 0.0154, 0.4167], ["N", 0.8413, 0.6839, 0.5394], ["Al", 0.4961, 0.3446, 0.7353], ["Al", 0.0051, 0.0462, 0.4195], ["N", 0.1656, 0.8548, 0.5092], ["N", 0.3465, 0.5108, 0.6279], ["N", 0.6635, 0.6691, 0.6184], ["Al", 0.2931, 0.9292, 0.3444], ["Al", 0.3228, 0.0062, 0.5401], ["Al", 0.156, 0.6832, 0.528], ["Al", 0.323, 0.423, 0.2799], ["Al", 0.5015, 0.0217, 0.4259], ["Al", 0.647, 0.3403, 0.8242], ["N", 0.653, 0.6801, 0.4161], ["N", 0.6633, 0.1702, 0.6097], ["Al", 0.0266, 0.7929, 0.3138], ["Al", 0.3641, 0.6737, 0.6692], ["Al", 0.6744, 0.8416, 0.6402], ["O", 0.0139, 0.8015, 0.8401], ["N", 0.179, 0.9775, 0.3025], ["N", 0.1443, 0.5191, 0.8444], ["N", 0.1666, 0.8476, 0.7119], ["Al", 0.9983, 0.015, 0.6147], ["Al", 0.109, 0.3303, 0.8447], ["Al", 0.8559, 0.6703, 0.8163], ["Al", 0.5031, 0.3518, 0.5177], ["Al", 0.8203, 0.0331, 0.3511], ["N", 0.3302, 0.6786, 0.5264], ["O", 0.1246, 0.7797, 0.371], ["N", 0.5044, 0.5136, 0.3059], ["Al", 0.8296, 0.5014, 0.723], ["O", 0.84, 0.1807, 0.5234], ["O", 0.4882, 0.0001, 0.5265], ["Al", 0.339, 0.194, 0.4197], ["N", 0.8384, 0.6831, 0.3387], ["Al", 0.4364, 0.0408, 0.8553], ["Al", 0.658, 0.8426, 0.4446], ["Al", 0.3305, 0.0132, 0.7291], ["N", 0.6627, 0.9682, 0.7936], ["N", 0.6626, 0.1884, 0.4496], ["Al", 0.4996, 0.923, 0.7571], ["Al", 0.3409, 0.5206, 0.553], ["N", 0.6689, 0.3614, 0.5415], ["Al", 0.9925, 0.3015, 0.3232], ["N", 0.1743, 0.1891, 0.4475], ["O", 0.1699, 0.1808, 0.6266], ["O", 0.3263, 0.5125, 0.432], ["N", 0.5068, 0.1958, 0.2667], ["N", 0.8597, 0.6791, 0.7375], ["N", 0.4859, 0.8356, 0.4225], ["H", 0.0072, 0.643, 0.2355], ["H", 0.3533, 0.7961, 0.2757], ["H", 0.5391, 0.8943, 0.1983], ["H", 0.9239, 0.0364, 0.2089], ["H", 0.147, 0.5415, 0.8838], ["H", 0.2573, 0.3604, 0.9257], ["H", 0.8242, 0.98, 0.9132], ["H", 0.4442, 0.6272, 0.8842]]}, "structure_after_r2scan": {"lattice_angstrom": [[11.0, 0.0, 0.0], [-5.5, 9.526, 0.0], [0.0, 0.0, 25.446]], "sites_fractional": [["Mo", 0.1618, 0.5772, 0.0511], ["S", 0.8297, 0.2409, 0.9869], ["S", 0.8269, 0.2406, 0.1106], ["Mo", 0.328, 0.9073, 0.0489], ["S", 0.9964, 0.5738, 0.9872], ["S", 0.9919, 0.5754, 0.1107], ["Mo", 0.1634, 0.0744, 0.0485], ["S", 0.8265, 0.7405, 0.9863], ["S", 0.8288, 0.7413, 0.1097], ["Mo", 0.3278, 0.407, 0.0506], ["S", 0.9966, 0.0764, 0.9878], ["S", 0.9959, 0.0731, 0.1101], ["Mo", 0.4935, 0.7408, 0.0505], ["S", 0.1597, 0.411, 0.991], ["S", 0.1607, 0.4077, 0.1121], ["Mo", 0.4959, 0.243, 0.0486], ["S", 0.1624, 0.9068, 0.9861], ["S", 0.1587, 0.9049, 0.1088], ["Mo", 0.6618, 0.5745, 0.0488], ["S", 0.3298, 0.2425, 0.988], ["S", 0.3287, 0.2397, 0.1108], ["Mo", 0.8281, 0.9071, 0.0484], ["S", 0.4929, 0.5739, 0.9885], ["S", 0.496, 0.5742, 0.1114], ["Mo", 0.6635, 0.0743, 0.0481], ["S", 0.3278, 0.7404, 0.9883], ["S", 0.3287, 0.744, 0.1122], ["Mo", 0.8281, 0.4073, 0.0485], ["S", 0.495, 0.0743, 0.987], ["S", 0.5002, 0.0777, 0.1089], ["Mo", 0.9936, 0.7404, 0.0475], ["S", 0.6622, 0.4084, 0.9867], ["S", 0.6626, 0.4089, 0.1101], ["Mo", 0.9941, 0.2409, 0.0501], ["S", 0.6579, 0.9038, 0.9879], ["S", 0.6641, 0.9085, 0.11], ["O", 0.1861, 0.6246, 0.67], ["N", 0.6306, 0.201, 0.8586], ["Al", 0.4932, 0.086, 0.2108], ["N", 0.1781, 0.3736, 0.5272], ["N", 0.5021, 0.5392, 0.5202], ["N", 0.0164, 0.6517, 0.275], ["Al", 0.733, 0.1181, 0.8471], ["Al", 0.0047, 0.8688, 0.714], ["N", 0.2638, 0.2643, 0.2578], ["N", 0.329, 0.8603, 0.8675], ["Al", 0.8383, 0.7084, 0.4125], ["Al", 0.5056, 0.0274, 0.635], ["Al", 0.6631, 0.8443, 0.8409], ["N", 0.8319, 0.5169, 0.8385], ["N", 0.3316, 0.0223, 0.6148], ["Al", 0.8347, 0.5351, 0.5142], ["Al", 0.1768, 0.3719, 0.4532], ["O", 0.1627, 0.6621, 0.448], ["O", 0.3206, 0.0294, 0.1951], ["N", 0.7128, 0.7188, 0.815], ["O", 0.0256, 0.0327, 0.7325], ["Al", 0.4985, 0.8528, 0.5499], ["N", 0.9928, 0.4803, 0.3513], ["N", 0.8381, 0.1919, 0.7112], ["Al", 0.5303, 0.565, 0.8093], ["Al", 0.3481, 0.2065, 0.6175], ["Al", 0.6749, 0.3649, 0.6184], ["N", 0.5322, 0.5468, 0.7291], ["O", 0.1386, 0.3351, 0.7151], ["Al", 0.5065, 0.8653, 0.347], ["O", 0.1916, 0.2623, 0.8064], ["Al", 0.1651, 0.8651, 0.6367], ["N", 0.6735, 0.878, 0.3223], ["Al", 0.0017, 0.5207, 0.4216], ["Al", 0.9963, 0.8705, 0.5134], ["Al", 0.8334, 0.0247, 0.5433], ["N", 0.5094, 0.3672, 0.4432], ["Al", 0.777, 0.0234, 0.7399], ["N", 0.4694, 0.6763, 0.8484], ["N", 0.9968, 0.8703, 0.6376], ["O", 0.1139, 0.7107, 0.5961], ["Al", 0.1579, 0.8753, 0.4352], ["O", 0.348, 0.2534, 0.3531], ["Al", 0.7081, 0.714, 0.7405], ["Al", 0.1779, 0.1606, 0.3176], ["Al", 0.5171, 0.5294, 0.6543], ["O", 0.5239, 0.042, 0.3505], ["Al", 0.9822, 0.3379, 0.741], ["N", 0.8223, 0.0369, 0.4252], ["N", 0.5036, 0.8527, 0.6241], ["Al", 0.6608, 0.6932, 0.3343], ["N", 0.8438, 0.5409, 0.4396], ["O", 0.9922, 0.5166, 0.5278], ["N", 0.5106, 0.3564, 0.6441], ["Al", 0.0105, 0.3653, 0.5458], ["Al", 0.6673, 0.6928, 0.5455], ["O", 0.0036, 0.357, 0.4424], ["Al", 0.3391, 0.6932, 0.4526], ["Al", 0.172, 0.3687, 0.6462], ["Al", 0.8313, 0.1948, 0.6407], ["N", 0.6672, 0.8632, 0.5204], ["O", 0.8586, 0.9802, 0.2338], ["N", 0.6791, 0.3751, 0.3435], ["N", 0.8021, 0.1766, 0.3053], ["Al", 0.642, 0.203, 0.3125], ["O", 0.1761, 0.4614, 0.2934], ["Al", 0.66, 0.1993, 0.5332], ["Al", 0.8315, 0.1989, 0.45], ["Al", 0.5076, 0.3541, 0.3102], ["O", 0.4104, 0.0338, 0.7881], ["N", 0.8448, 0.5255, 0.6451], ["N", 0.3465, 0.2056, 0.5406], ["Al", 0.1894, 0.9071, 0.8703], ["Al", 0.5046, 0.5364, 0.4444], ["Al", 0.9746, 0.4916, 0.8219], ["Al", 0.1666, 0.1983, 0.742], ["N", 0.0101, 0.0362, 0.5398], ["N", 0.3265, 0.7857, 0.3152], ["N", 0.7139, 0.8605, 0.7086], ["Al", 0.0242, 0.5439, 0.6321], ["N", 0.9861, 0.883, 0.438], ["O", 0.4832, 0.0282, 0.7018], ["Al", 0.1707, 0.6958, 0.7315], ["N", 0.0234, 0.1549, 0.3496], ["Al", 0.8468, 0.6941, 0.6173], ["O", 0.9591, 0.3048, 0.8151], ["O", 0.2494, 0.3512, 0.8907], ["Al", 0.8577, 0.533, 0.3245], ["Al", 0.7257, 0.0021, 0.2593], ["O", 0.329, 0.1974, 0.7267], ["Al", 0.6735, 0.3711, 0.4185], ["Al", 0.304, 0.1241, 0.2455], ["N", 0.4934, 0.3808, 0.8186], ["N", 0.5735, 0.9828, 0.2247], ["Al", 0.3234, 0.2582, 0.8511], ["O", 0.6742, 0.3778, 0.7475], ["N", 0.0076, 0.3656, 0.6181], ["N", 0.0035, 0.5193, 0.7477], ["N", 0.7762, 0.0002, 0.8817], ["Al", 0.1463, 0.6119, 0.3096], ["N", 0.2987, 0.0966, 0.8765], ["Al", 0.1781, 0.1978, 0.5219], ["N", 0.8343, 0.0342, 0.615], ["N", 0.3529, 0.746, 0.7524], ["Al", 0.3278, 0.7156, 0.8303], ["N", 0.3331, 0.0304, 0.416], ["N", 0.8462, 0.7004, 0.5391], ["Al", 0.5064, 0.3653, 0.7387], ["Al", 0.01, 0.0619, 0.419], ["N", 0.1712, 0.8716, 0.5098], ["N", 0.3496, 0.5261, 0.6296], ["N", 0.6692, 0.6867, 0.6187], ["Al", 0.2966, 0.9462, 0.344], ["Al", 0.3286, 0.0238, 0.5408], ["Al", 0.1601, 0.6989, 0.5288], ["Al", 0.3278, 0.4407, 0.2799], ["Al", 0.5064, 0.038, 0.4256], ["Al", 0.6599, 0.3634, 0.8259], ["N", 0.6572, 0.6962, 0.4157], ["N", 0.6693, 0.1877, 0.6095], ["Al", 0.03, 0.8103, 0.3129], ["Al", 0.3707, 0.6913, 0.6695], ["Al", 0.6827, 0.8606, 0.6409], ["O", 0.0279, 0.818, 0.8432], ["N", 0.1841, 0.9946, 0.3008], ["N", 0.1553, 0.5441, 0.85], ["N", 0.1745, 0.8644, 0.7112], ["Al", 0.0053, 0.0343, 0.6167], ["Al", 0.1335, 0.3622, 0.8429], ["Al", 0.8671, 0.6927, 0.8185], ["Al", 0.5089, 0.369, 0.5183], ["Al", 0.8246, 0.0487, 0.3503], ["N", 0.335, 0.6951, 0.5266], ["O", 0.1269, 0.7982, 0.37], ["N", 0.509, 0.529, 0.3051], ["Al", 0.8385, 0.5222, 0.7235], ["O", 0.8458, 0.1975, 0.5224], ["O", 0.4935, 0.0173, 0.5264], ["Al", 0.3438, 0.2098, 0.4195], ["N", 0.8421, 0.7, 0.3382], ["Al", 0.4431, 0.0624, 0.8573], ["Al", 0.6635, 0.8591, 0.4448], ["Al", 0.3334, 0.0341, 0.7292], ["N", 0.6524, 0.9793, 0.7947], ["N", 0.6676, 0.2051, 0.4491], ["Al", 0.4894, 0.938, 0.7604], ["Al", 0.3447, 0.5354, 0.5539], ["N", 0.6758, 0.3789, 0.5411], ["Al", 0.9961, 0.3174, 0.3226], ["N", 0.1793, 0.2046, 0.447], ["O", 0.175, 0.2018, 0.6289], ["O", 0.3318, 0.5301, 0.4313], ["N", 0.5091, 0.2071, 0.2653], ["N", 0.8696, 0.699, 0.7393], ["N", 0.4918, 0.853, 0.4227], ["H", 0.0108, 0.6592, 0.2353], ["H", 0.3583, 0.812, 0.2767], ["H", 0.5381, 0.9001, 0.1994], ["H", 0.9158, 0.0312, 0.2043], ["H", 0.1622, 0.5703, 0.889], ["H", 0.2769, 0.3961, 0.9244], ["H", 0.8446, 0.0119, 0.9103], ["H", 0.4544, 0.6443, 0.8868]]}, "definitions": "The barrier for holes is the channel's valence edge less the insulator's, and that for electrons is the insulator's conduction edge less the channel's. By our own rule, the glass's valence edge passes over one filled level for every 20 anions, which in oxides usually puts it 0.2 to 0.7 eV under the highest, and with nitrogen can put it further. Its conduction edge passes over up to as many empty levels that are spread over fewer than ten atoms.", "run_times": ["r²SCAN and HSE06 on the channel in our DFT code, 2 runs (3 to 12 atoms): 8 to 30 s each on 16 vCPUs (AMD EPYC, Intel Xeon).", "melt, quench and vibrations of the glass with PET-MAD, 6 runs (135 atoms): 2,981 to 3,969 s each on 4 vCPUs (AMD EPYC).", "r²SCAN relaxation of the glass in our DFT code, 6 runs (135 atoms): 101 to 313 s each on 16 vCPUs (AMD EPYC, Intel Xeon).", "levels of the glass in our DFT code, once with HSE06 and twice with dielectric-dependent PBE0, 6 runs (135 atoms): 125 to 267 s each on 16 vCPUs (AMD EPYC).", "melt and quench of the film with PET-MAD, 16 runs (163 atoms): 945 to 3,179 s each on 4 vCPUs (AMD EPYC, Intel Xeon).", "relaxation of the sheet on the film with PET-MAD and D3, 16 runs (199 atoms): 350 to 1,351 s each on 4 vCPUs (AMD EPYC, Intel Xeon).", "r²SCAN+rVV10 relaxation of the stack in our DFT code, 16 runs (199 atoms): 61 to 206 s each on 16 vCPUs (AMD EPYC, Intel Xeon)."]}